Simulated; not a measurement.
{"defect": "a vacancy of Ti", "place": "in the electrode's outer plane at interface 1", "stack": "monoclinic HfO₂(010) between TiN(001) electrodes", "series": ["The electrode's outermost Ti site at interface 1, in a stack of monoclinic HfO₂(010) between TiN(001) electrodes, by what takes it", "A vacancy of Ti, in a stack of monoclinic HfO₂(010) between TiN(001) electrodes, by its depth"], "model": "The clean cell has 288 atoms and an area of 107 Å², with sides of 10.6 and 10.7 Å. It repeats the electrode and the oxide with no vacuum, so it's a shorted capacitor with two interfaces, whose outer planes of metal are 21.5 Å apart. The electrode is 5 atomic planes of rock-salt TiN(001). It's strained by +2.5% and −3.0% in the plane, to fit the oxide, which has r²SCAN's lattice. The oxide has its exact formula, with no further oxygen for the electrode. From interface 1 to 2, its planes of 8 cations have 12, 12, 16, 16, 16, 16, 13 and 11 O atoms before, between and after them. The electrode has drawn O outwards, so that the oxide's outer layers are rebuilt and have O vacancies of their own. The learned potential PET-MAD annealed its faces from 2200 K, with springs that kept the electrode whole and the layers from mixing. r²SCAN took the lowest of 3 such stacks, tried 14 local disturbances on it (none of the last round lowered it by over 0.06 eV), and relaxed its atoms and period. It is one model, and a real interface has many structures. ", "method": "Plane-wave PAW DFT, with waves that fade out about a cutoff of 510 eV and end at 561, a shifted 2×2×1 k-mesh and 0.2 eV of Gaussian smearing, extrapolated to none. The meta-GGA r²SCAN relaxed all the atoms. The screened hybrid HSE06, the meta-GGA LAK and the GGA PBEsol are single points on its structures. Each functional's last run had a search for lower electronic states, and a free spin unless a note says otherwise. A hybrid gives the oxide the widest gap of these, and is the least suited to the metal. The learned potential PET-MAD relaxed 27 starts at this site. r²SCAN relaxed 3 of the resulting forms. Before r²SCAN's lowest form was chosen, another learned potential relaxed 64 distortions of the best so far, which gave no new form to try. The lattice is the clean stack's. Every formation energy includes r²SCAN's step to a 4×4×1 mesh, which is −0.02 eV. The oxide's band edges are its bulk's in the same functional, lined up by the potential at its inner atoms. The cell is neutral, so any charge on the defect comes from the electrodes, whose Fermi level sets it. Every value is for this cell's 9.4 × 10¹³ defects per cm², with no correction to a lone defect. Inside the oxide that density favours smaller charges, lowers a positive defect's levels and raises a negative one's. No value has vibrations or temperature.", "known_errors": "Against 10 measured barriers for electrons, in stacks with stoichiometric interfaces, HSE06 was 1.34 eV off on average (42% of their size), mostly too low. That failed our check, as it did no better between like cases than predicting no change. Against 8 measured barriers for electrons, in stacks with oxidised interfaces, HSE06 was 0.80 eV off on average (25% of their size), mostly too low. That failed our check, as it did no better between like cases than predicting no change. A defect's shift of the barrier had the measured sign in 9 of 9 cases in HSE06, as a median over sites, though 7 of those medians were under 0.1 eV. No formation energy or size of a shift was checked. Where this model's barriers differ from a real gate's, a defect inside the oxide can take another charge there, and its energy differs by about its charge times that. In r²SCAN, doubling the cell's area (at one k-point) lowered the formation energies of charged defects inside the oxide by 0.07 to 0.21 eV in HfO₂ (four cases, averaging 3.5% of their mean size) and by 0.4 to 0.5 eV in SiO₂ (three, 23%). It moved two in amorphous Al₂O₃ by −0.1 and +0.7 eV, the second of which had rebuilt the small cell's glass, and two at an interface by up to 0.06 eV. A harder search, from other random starts, agreed within 0.02 eV in 22 of 23 sampled cases, and lowered one O vacancy in a glass by 1.4 eV (23%). Both used only PET-MAD. Further starts from another learned potential lowered 5 of 50 cases by over 0.1 eV, by a median of 0.4 eV (19%) and up to 4.8, and the method says whether this case had those. No search annealed, so a lower form can still be missed, above all in a glass.", "notes": ["The clean oxide has filled states of its own in its gap, 0.6 eV under the Fermi level in r²SCAN."], "conventions": "A formation energy exchanges atoms with hcp Ti. A solid element has its r²SCAN structure and no spin, and a hybrid's energy for a metal is a doubtful zero. Edges and peaks count from the Fermi level, and the near atoms' places from the defect, with z rising through the oxide from interface 1 to 2. The barrier runs from the Fermi level to the oxide's conduction edge. The bands' shift fades towards a far electrode because the two are shorted. The barrier's shift follows that of the bands back to the nearer interface, and a positive one raises the electrode's effective work function.", "the_site_in_the_clean_stack_in_r²SCAN": [{"atom": "Ti113", "bonds_angstrom": ["O 2.05", "N 2.07", "N 2.08", "N 2.14", "N 2.15", "N 2.23"], "bader_charge": 1.97}], "formation_energy_eV": {"HSE06": 4.06, "LAK": 3.71, "r²SCAN": 4.27, "PBEsol": 4.72}, "shift_of_that_barrier_eV": {"HSE06": 0.44, "LAK": 0.43, "r²SCAN": 0.42, "PBEsol": 0.39}, "agreement_of_the_functionals": {"shift_of_the_barrier": "the same sign in all, with a spread of 0.05 eV, or 12% of its mean size"}, "relaxed_structure": {"r²SCAN": {"bonds_angstrom": {"O123": {"Hf129": 2.01, "Hf136": 2.13, "Hf155": 2.25}, "N109": {"Ti103": 1.95, "Ti120": 1.99, "Ti94": 2.05, "Ti114": 2.12}, "N102": {"Ti114": 1.99, "Ti105": 1.99, "Ti118": 2.04, "Ti87": 2.1}, "N108": {"Ti120": 1.92, "Ti112": 1.97, "Ti93": 2.06, "Ti119": 2.11}, "N101": {"Ti105": 2.04, "Ti112": 2.05, "Ti104": 2.05, "Ti86": 2.21, "Hf129": 2.61}, "N81": {"Ti87": 2.02, "Ti93": 2.03, "Ti94": 2.04, "Ti86": 2.06, "Ti65": 2.11}}, "distances_across_the_vacancy_angstrom": {"O123–N102": {"now": 3.46, "clean": 2.75}, "N109–N108": {"now": 3.0, "clean": 2.89}, "O123–N101": {"now": 3.58, "clean": 2.9}, "N102–N101": {"now": 2.99, "clean": 2.92}, "N108–N81": {"now": 3.07, "clean": 2.94}, "N109–N81": {"now": 3.09, "clean": 2.96}}, "new_bonds_between_host_atoms_angstrom": {"O123–Hf155": 2.25}, "broken_bonds_angstrom": {"Hf129–O141": 2.9}, "largest_move_of_a_host_atom_angstrom": {"within 5 Å": 0.8, "beyond": 0.36}, "near_atoms_angstrom": {"N102": [-2.04, 0.45, -0.17], "N109": [-0.18, -2.2, -0.24], "N101": [0.38, 2.2, -0.02], "N108": [2.24, -0.43, -0.22], "N81": [0.1, 0.03, -2.36], "Ti114": [-2.2, -1.53, -0.2], "Ti112": [2.31, 1.54, -0.18], "O123": [-0.3, 0.11, 2.8], "Ti105": [-1.64, 2.4, -0.19], "Ti120": [1.81, -2.3, -0.18], "Ti87": [-1.89, 0.42, -2.26], "Ti94": [-0.2, -1.99, -2.27], "Ti86": [0.4, 2.06, -2.22], "Ti93": [2.09, -0.36, -2.27], "Hf129": [0.16, 2.06, 2.58], "O128": [-2.26, -1.79, 1.79], "O126": [-1.78, 2.19, 1.9], "Hf136": [-2.42, -0.08, 2.79], "Ti118": [-4.05, -0.22], "Ti103": [-0.55, -4.12, -0.25], "Ti104": [0.62, 4.23, -0.2], "Ti119": [4.3, -0.89, -0.23], "Ti65": [0.09, 0.04, -4.47], "Hf155": [-0.23, -0.08, 5.05]}}}, "electrons": {"HSE06": {"oxide_edges_nearest_the_defect_in_the_clean_stack_eV": {"valence": -4.67}, "bader_charges": {"O123": -1.31, "N109": -1.6, "N102": -1.64, "N108": -1.59, "N101": -1.72, "N81": -1.74}, "their_changes_from_the_clean_stack": {"O123": 0.04, "N109": 0.15, "N102": 0.14, "N108": 0.15, "N101": 0.1, "N81": 0.12}, "spin_on_the_near_atoms_muB": 0.0, "shift_of_the_oxide's_bands_eV_by_distance_from_that_interface": {"5 Å": 0.29, "8 Å": 0.32, "11 Å": 0.26, "14 Å": 0.18, "17 Å": 0.13}}, "LAK": {"oxide_edges_nearest_the_defect_in_the_clean_stack_eV": {"valence": -3.98}, "bader_charges": {"O123": -1.31, "N109": -1.61, "N102": -1.66, "N108": -1.61, "N101": -1.74, "N81": -1.76}, "their_changes_from_the_clean_stack": {"O123": 0.03, "N109": 0.16, "N102": 0.15, "N108": 0.16, "N101": 0.11, "N81": 0.12}, "spin_on_the_near_atoms_muB": 0.0, "shift_of_the_oxide's_bands_eV_by_distance_from_that_interface": {"5 Å": 0.28, "8 Å": 0.31, "11 Å": 0.25, "14 Å": 0.18, "17 Å": 0.12}}, "r²SCAN": {"oxide_edges_nearest_the_defect_in_the_clean_stack_eV": {"valence": -3.81}, "bader_charges": {"O123": -1.29, "N109": -1.55, "N102": -1.6, "N108": -1.55, "N101": -1.68, "N81": -1.7}, "their_changes_from_the_clean_stack": {"O123": 0.03, "N109": 0.16, "N102": 0.14, "N108": 0.15, "N101": 0.1, "N81": 0.12}, "spin_on_the_near_atoms_muB": 0.0, "shift_of_the_oxide's_bands_eV_by_distance_from_that_interface": {"5 Å": 0.27, "8 Å": 0.3, "11 Å": 0.25, "14 Å": 0.17, "17 Å": 0.11}}, "PBEsol": {"oxide_edges_nearest_the_defect_in_the_clean_stack_eV": {"valence": -3.33}, "bader_charges": {"O123": -1.23, "N109": -1.46, "N102": -1.51, "N108": -1.46, "N101": -1.59, "N81": -1.6}, "their_changes_from_the_clean_stack": {"O123": 0.03, "N109": 0.15, "N102": 0.14, "N108": 0.14, "N101": 0.09, "N81": 0.12}, "spin_on_the_near_atoms_muB": 0.0, "shift_of_the_oxide's_bands_eV_by_distance_from_that_interface": {"5 Å": 0.25, "8 Å": 0.27, "11 Å": 0.22, "14 Å": 0.15, "17 Å": 0.09}}}, "run_times": ["search of the defect's forms with the learned potential PET-MAD (287 atoms): 312 s on 16 vCPUs (AMD EPYC).", "relaxation with r²SCAN, 5 runs (287 to 288 atoms): 193 to 530 s each on 16 vCPUs (AMD EPYC, Intel Xeon).", "single point with r²SCAN, 4 runs (287 to 288 atoms): 371 to 1,257 s each on 32 vCPUs (AMD EPYC).", "relaxations with a learned potential, and not DFT (287 atoms): 11 s on one shared H100.", "single point with HSE06, 2 runs (287 to 288 atoms): 215 to 232 s each on one H200.", "single point with LAK, 2 runs (287 to 288 atoms): 1,003 to 1,130 s each on 32 vCPUs (AMD EPYC, Intel Xeon).", "single point with PBEsol, 2 runs (287 to 288 atoms): 452 to 1,333 s each on 32 vCPUs (AMD EPYC, Intel Xeon)."]}